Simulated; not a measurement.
{"formula": "U(P2S6)2", "space_group": "I4_1/a", "property": "a calculation that gave no result", "of": {"calculation": "harmonic phonons", "settings": {"functional": "r2SCAN", "listed": true}}, "method": {"name": "harmonic phonons, for the crystal as relaxed in r²SCAN+rVV10", "program": "dft"}, "notes": ["The remaining notes are on the crystal's structure and ground state.", "A partly filled 5f shell has several states in r²SCAN, and a calculation can end in one that is up to 0.1 eV per atom above the lowest, with another gap and another ranking of the magnetic orders.", "The ground state's moments on uranium are the spins alone, without the orbital moments that spin–orbit coupling brings. The real moments on uranium, and their order, may be quite different, or they may vanish.", "r²SCAN puts the filled 5f levels of uranium too high and the empty ones too low, so the real gap may be much wider than r²SCAN's.", "With spin–orbit coupling a gap in r²SCAN+rVV10 is usually too narrow, so it needn't be nearer the real one than the gap without.", "r²SCAN+rVV10 can choose the wrong magnetic order, or give one to a crystal that really has none."], "caution": "The crystal's structure or ground state is in some doubt; see the notes after the results.", "structure": {"origin_choice": 2, "cell": {"a": 12.915, "c": 9.859}, "sites": [["U", "4a", 0, 0.25, 0.125], ["P", "16f", 0.0054, 0.0661, 0.3805], ["S", "16f", 0.0654, 0.4175, 0.5741], ["S", "16f", 0.082, 0.3687, 0.9029], ["S", "16f", 0.0955, 0.4305, 0.2272]], "relaxed_in": "r²SCAN+rVV10", "starting_structure": "a calculated one from the Materials Project"}, "ground_state": {"method": "r²SCAN+rVV10", "program": "dft", "energy_above_hull_meV_per_atom": 0, "magnetic_order": "ferromagnetic", "kind_of_order_is_decided_in_this_method": false}, "notes_on_the_results": {"notes": ["It was stopped before it finished.", "The remaining notes are on the crystal's structure and ground state.", "The magnetic order is undecided, since the lowest states are too close to rank with confidence.", "A distortion to a lower symmetry strains the crystal by up to 0.3% and shifts atoms by up to 0.02 Å, which is averaged out in the structure that is given."]}, "run_times": {"this_calculation": ["r²SCAN+rVV10 single point, with its SCF unconverged, 68 runs (spin-polarised): from 59 min (34 atoms, 128 k-points) to 3.9 h (68 atoms, 64 k-points) on 16 vCPUs, summing to 177 h.", "r²SCAN+rVV10 single point (34 atoms, 128 k-points, spin-polarised): 8.9 min on 16 vCPUs (AMD EPYC).", "r²SCAN+rVV10 single point (34 atoms, 128 k-points, spin-polarised): 76 min on 32 vCPUs (AMD EPYC).", "Together these used 2874 vCPU-hours."]}}